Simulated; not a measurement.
{"subject": "Diffusion of Ta along the Σ9 (114)[1-10] symmetric tilt boundary of W (bcc)", "series": ["Solutes and the host's own atoms diffusing along the Σ9 (114)[1-10] symmetric tilt boundary of W (bcc), in which the moving element changes", "Diffusion of Ta along grain boundaries of W (bcc), in which the boundary changes", "Diffusion of Ta along the Σ9 (114)[1-10] symmetric tilt boundary of metals, in which the host changes"], "method": "Plane-wave PAW r²SCAN, at a cutoff of 330 eV, with no spin–orbit coupling, zero-point energy, tunnelling or entropy. The periodic cell has 136 sites and one defect, 9.0 Å from its images. Its size is fixed, as are the atoms at its second boundary, 13.0 Å away. The perfect crystal's cell has 128 sites, and meshes that are about as dense. A learned potential proposed the defect's forms and the hops between them, some of several atoms at once, within about 4.5 Å of the boundary. An optimiser of ours then relaxed on r²SCAN's forces the forms that might be lowest, and the forms and saddles of the lowest routes, aiming at 0.03 eV/Å, on 4 k-points and with a Gaussian smearing of 0.25 eV. Those runs had no spin. It passed by those of the host's hops that the potential, corrected by the case's DFT results, put about 0.3 eV or more under their route's top. Hops in which atoms pass from site to site in a ring round the cell were left out. Each relaxed hop was traced from end to end, in steps that move no atom by more than about 1 Å, so a short one may have no points but its ends and its top. No frequencies were calculated. Each energy is a single point on 24 k-points, with a search for lower electronic states, extrapolated from a smearing of 0.15 eV. There the program solves a few k-points and interpolates to the rest, and the search's trials take a coarser mesh. The other methods are such single points on r²SCAN's deciding structures, on 24 k-points, scaled to their own volume of W: PBEsol (330 eV, lengths × 0.9952) and RPBE (330 eV, lengths × 1.0091). Lengths, charges and moments are r²SCAN's. A route is a chain of hops that carries Ta on without end, at least partly along the named direction, and its migration barrier is its highest point over that defect's lowest form. A guest and its vacancy or extra atom travel together, within about half the cell's width, so routes on which they part are left out. Each activation energy counts from the lowest state in its own cell, so where the boundary binds the mover it can have a higher one than the crystal and still carry more. An activation energy adds the cost of forming that defect from the lowest state of Ta in the same cell, with the host's atoms taken from or given to the perfect crystal.", "known_errors": "In random cases without a gap, a second search, twice as hard and on another potential, changed the easiest direction's value by 0.03 eV on average (2% of the mean value), and by over 0.1 eV in 4 of 32, and the other direction's by 0.02 eV on average (1% of the mean value), and by over 0.1 eV in 3 of 32. In tests, mostly of metals' grain boundaries, a new search in a cell of about twice the area changed the easiest direction's value by 0.15 eV on average (8% of the mean value), and by over 0.1 eV in 7 of 12, and the other direction's by 0.13 eV on average (6% of the mean value), and by over 0.1 eV in 3 of 11. One ordered boundary or interface at 0 K isn't a real one, which is more disordered and has many routes.", "lab_check": "This sort missed its lab check, of activation energies in metals. Differences between guests in one metal were off by 0.41 eV, or 148% of their measured size. Differences between metals' self-diffusion were off by 0.50 eV, or 54% of their measured size. Most guests' measurements are of the triple product, which includes segregation, and were compared with the route's top over the guest in the perfect crystal. The median of three of our higher-energy boundaries stood for a polycrystal. Each was taken in its easiest direction, though a real polycrystal needs the harder ones too.", "clean_boundary": {"method": "r²SCAN", "crystal": "bcc", "sigma": 9, "disorientation_deg": 38.94, "energy_J_m2": 2.654, "excess_volume_A": 0.35, "work_of_separation_J_m2": 5.47, "roomiest_hole_radius_A": 2.22, "roomiest_hole_radius_in_the_bulk_A": 1.77, "repeat_in_coincidence_cells": 1, "found_by": "A search of 4,197 trials on interatomic potentials, ranked by the learned PET-MAD, varied the grains' slide, the boundary's number of atoms and its repeat, at the crystal's composition. r²SCAN relaxed the lowest candidates, and this is the lowest of those that ended soundly, or the simplest that ties with it."}, "doubts": ["Some of these results are doubtful; see the notes after them."], "in_the_perfect_crystal": [{"defect": "Ta on a site", "searched": {"PET-MAD": {"starts": 5, "forms": 1}, "r²SCAN": {"forms": 1}}, "forms": [{"form": "A", "Ta": {"neighbours_A": {"W": [2.76, 2.76, 2.76, 2.76, 2.76, 2.76, 2.76, 2.76, 3.17, 3.17, 3.17, 3.17, 3.17, 3.17]}, "next_atom_beyond_those_A": 4.49, "Voronoi_volume_A3": 16.2, "from_the_nearest_W_site_A": 0.0, "Bader_charge_e": 0.81}, "over_the_lowest_form_eV": {"r²SCAN": 0.0}}], "lowest_form_over_the_lowest_state_of_Ta_here_eV": {"r²SCAN": 0.0, "PBEsol": 0.0, "RPBE": 0.0}}, {"defect": "Ta in place of W, with one W vacancy", "searched": {"PET-MAD": {"starts": 25, "forms": 6, "paths": 15}, "r²SCAN": {"forms": 5, "paths": 2, "further_tops_looked_at": 1}}, "forms": [{"form": "A", "Ta": {"neighbours_A": {"W": [2.76, 2.76, 2.76, 2.76, 2.76, 2.76, 2.76, 2.76, 3.17, 3.17, 3.17, 3.17, 3.2, 3.2]}, "next_atom_beyond_those_A": 4.48, "Voronoi_volume_A3": 16.2, "from_the_nearest_W_site_A": 0.0, "Bader_charge_e": 0.79}, "emptiest_W_site_before_it_was_emptied": {"neighbours_A": {"W": [2.74, 2.74, 2.74, 2.74, 2.74, 2.74, 2.74, 2.74, 3.17, 3.17, 3.17, 3.17, 3.17, 3.17]}, "next_atom_beyond_those_A": 4.48, "Voronoi_volume_A3": 15.9}, "nearest_atom_to_that_site_now_A": 2.71, "Ta_to_that_A": 6.34, "over_the_lowest_form_eV": {"r²SCAN": 0.0}}, {"form": "B", "Ta": {"neighbours_A": {"W": [2.76, 2.76, 2.76, 2.76, 2.76, 2.76, 2.76, 2.78, 3.17, 3.17, 3.17, 3.17, 3.17, 3.19]}, "next_atom_beyond_those_A": 4.48, "Voronoi_volume_A3": 16.2, "from_the_nearest_W_site_A": 0.0, "Bader_charge_e": 0.81}, "emptiest_W_site_before_it_was_emptied": {"neighbours_A": {"W": [2.74, 2.74, 2.74, 2.74, 2.74, 2.74, 2.74, 2.74, 3.17, 3.17, 3.17, 3.17, 3.17, 3.17]}, "next_atom_beyond_those_A": 4.48, "Voronoi_volume_A3": 15.9}, "nearest_atom_to_that_site_now_A": 2.71, "Ta_to_that_A": 5.25, "over_the_lowest_form_eV": {"r²SCAN": 0.01}}, {"form": "C", "Ta": {"neighbours_A": {"W": [2.76, 2.76, 2.76, 2.76, 2.76, 2.76, 2.77, 2.77, 3.16, 3.16, 3.16, 3.16, 3.18, 3.18]}, "next_atom_beyond_those_A": 4.47, "Voronoi_volume_A3": 16.2, "from_the_nearest_W_site_A": 0.01, "Bader_charge_e": 0.82}, "emptiest_W_site_before_it_was_emptied": {"neighbours_A": {"W": [2.74, 2.74, 2.74, 2.74, 2.74, 2.74, 2.74, 2.74, 3.17, 3.17, 3.17, 3.17, 3.17, 3.17]}, "next_atom_beyond_those_A": 4.48, "Voronoi_volume_A3": 15.9}, "nearest_atom_to_that_site_now_A": 2.71, "Ta_to_that_A": 4.47, "over_the_lowest_form_eV": {"r²SCAN": 0.02}}, {"form": "D", "Ta": {"neighbours_A": {"W": [2.74, 2.74, 2.74, 2.78, 2.78, 2.78, 2.84, 3.11, 3.11, 3.11, 3.22, 3.22, 3.22]}, "next_atom_beyond_those_A": 4.38, "Voronoi_volume_A3": 17.9, "from_the_nearest_W_site_A": 0.09, "Bader_charge_e": 0.87}, "emptiest_W_site_before_it_was_emptied": {"neighbours_A": {"W": [2.74, 2.74, 2.74, 2.74, 2.74, 2.74, 2.74, 2.74, 3.17, 3.17, 3.17, 3.17, 3.17, 3.17]}, "next_atom_beyond_those_A": 4.48, "Voronoi_volume_A3": 15.9}, "nearest_atom_to_that_site_now_A": 2.66, "Ta_to_that_A": 2.66, "over_the_lowest_form_eV": {"r²SCAN": 0.03}}, {"form": "E", "Ta": {"neighbours_A": {"W": [2.76, 2.76, 2.76, 2.76, 2.76, 2.76, 2.77, 2.79, 3.17, 3.17, 3.17, 3.18, 3.18, 3.18]}, "next_atom_beyond_those_A": 4.48, "Voronoi_volume_A3": 16.2, "from_the_nearest_W_site_A": 0.01, "Bader_charge_e": 0.81}, "emptiest_W_site_before_it_was_emptied": {"neighbours_A": {"W": [2.74, 2.74, 2.74, 2.74, 2.74, 2.74, 2.74, 2.74, 3.17, 3.17, 3.17, 3.17, 3.17, 3.17]}, "next_atom_beyond_those_A": 4.48, "Voronoi_volume_A3": 15.9}, "nearest_atom_to_that_site_now_A": 2.7, "Ta_to_that_A": 5.48, "over_the_lowest_form_eV": {"r²SCAN": 0.06}}], "lowest_form_over_the_lowest_state_of_Ta_here_eV": {"r²SCAN": 3.57, "PBEsol": 3.39, "RPBE": 3.19}, "main_hops": [{"hop": 1, "between_forms": ["D", "D"], "atoms_that_move_A": [["Ta", 2.57]], "Ta_at_the_top": {"neighbours_A": {"W": [2.7, 2.7, 2.7, 2.7, 2.7, 2.7]}, "next_atom_beyond_those_A": 3.4, "Voronoi_volume_A3": 20.0, "Bader_charge_e": 0.81}, "top_over_its_two_ends_eV": {"r²SCAN": [1.61, 1.61]}, "top_over_the_lowest_form_eV": {"r²SCAN": 1.64}}, {"hop": 2, "between_forms": ["D", "C"], "atoms_that_move_A": [["W", 2.68]], "W_at_the_top": {"neighbours_A": {"W": [2.67, 2.67, 2.67, 2.71, 2.71, 2.71]}, "next_atom_beyond_those_A": 3.23, "Voronoi_volume_A3": 19.6, "Bader_charge_e": 0.09}, "top_over_its_two_ends_eV": {"r²SCAN": [1.88, 1.89]}, "top_over_the_lowest_form_eV": {"r²SCAN": 1.91}}], "lowest_route_in_any_direction": {"hops_in_a_repeat": 7, "repeat_A": 2.74, "highest_hop": 2, "migration_barrier_eV": {"r²SCAN": 1.91, "PBEsol": 1.78, "RPBE": 1.69}}}, {"defect": "Ta as an interstitial, or on a site beside an interstitial W atom", "not_calculated": "The learned potential put this defect's forms, and any routes that it found, over 1 eV above another's."}], "at_the_boundary": [{"defect": "Ta on a site", "searched": {"PET-MAD": {"starts": 28, "forms": 12}, "r²SCAN": {"forms": 1}}, "forms": [{"form": "A", "Ta": {"height_A": 0.13, "neighbours_A": {"W": [2.73, 2.96, 3.04, 3.04, 3.08, 3.08, 3.08, 3.15, 3.15, 3.16, 3.22, 3.34, 3.35, 3.37, 3.37]}, "next_atom_beyond_those_A": 3.62, "Voronoi_volume_A3": 20.3, "from_the_nearest_W_site_A": 0.22, "Bader_charge_e": 1.05}, "over_the_lowest_form_eV": {"r²SCAN": 0.0}}], "lowest_form_over_the_lowest_state_of_Ta_here_eV": {"r²SCAN": 0.0, "PBEsol": 0.0, "RPBE": 0.0}}, {"defect": "Ta in place of W, with one W vacancy", "searched": {"PET-MAD": {"starts": 282, "forms": 310, "paths": 683}, "r²SCAN": {"forms": 29, "paths": 16, "further_tops_looked_at": 9}}, "forms": [{"form": "A", "Ta": {"height_A": 0.08, "neighbours_A": {"W": [3.04, 3.08, 3.08, 3.08, 3.1, 3.14, 3.14, 3.14, 3.14, 3.19, 3.2, 3.21, 3.24, 3.24, 3.69, 3.73]}, "next_atom_beyond_those_A": 4.34, "Voronoi_volume_A3": 21.6, "from_the_nearest_W_site_A": 0.31, "Bader_charge_e": 1.03}, "emptiest_W_site_before_it_was_emptied": {"height_A": 0.05, "neighbours_A": {"W": [2.59, 2.63, 2.68, 2.69, 2.69, 2.69, 2.69, 2.98, 3.01, 3.08, 3.08]}, "next_atom_beyond_those_A": 4.28, "Voronoi_volume_A3": 15.6}, "nearest_atom_to_that_site_now_A": 2.27, "Ta_to_that_A": 2.51, "over_the_lowest_form_eV": {"r²SCAN": 0.0}}, {"form": "B", "Ta": {"height_A": 3.33, "neighbours_A": {"W": [2.66, 2.73, 2.75, 2.78, 2.8, 2.83, 2.9, 3.07, 3.14, 3.24, 3.24, 3.27]}, "next_atom_beyond_those_A": 3.55, "Voronoi_volume_A3": 18.0, "from_the_nearest_W_site_A": 0.17, "Bader_charge_e": 0.81}, "emptiest_W_site_before_it_was_emptied": {"height_A": 2.02, "neighbours_A": {"W": [2.59, 2.67, 2.68, 2.72, 2.72, 2.79, 3.11, 3.11, 3.15, 3.2, 3.2, 3.31, 3.31]}, "next_atom_beyond_those_A": 4.14, "Voronoi_volume_A3": 17.3}, "nearest_atom_to_that_site_now_A": 1.51, "Ta_to_that_A": 2.56, "host_atoms_well_off_their_sites": 1, "over_the_lowest_form_eV": {"r²SCAN": 0.81}}, {"form": "C", "Ta": {"height_A": 1.2, "neighbours_A": {"W": [2.65, 2.67, 2.71, 2.74, 2.75, 2.8, 3.04, 3.08, 3.15, 3.2, 3.3]}, "next_atom_beyond_those_A": 3.47, "Voronoi_volume_A3": 18.0, "from_the_nearest_W_site_A": 0.15, "Bader_charge_e": 0.66}, "emptiest_W_site_before_it_was_emptied": {"height_A": 0.05, "neighbours_A": {"W": [2.59, 2.63, 2.68, 2.69, 2.69, 2.69, 2.69, 2.98, 3.01, 3.08, 3.08]}, "next_atom_beyond_those_A": 4.28, "Voronoi_volume_A3": 15.6}, "nearest_atom_to_that_site_now_A": 2.29, "Ta_to_that_A": 2.58, "over_the_lowest_form_eV": {"r²SCAN": 1.19}}, {"form": "D", "Ta": {"height_A": 0.06, "neighbours_A": {"W": [2.58, 2.61, 2.7, 2.7, 2.73, 2.75, 2.84, 2.99, 2.99, 3.03, 3.06]}, "next_atom_beyond_those_A": 4.23, "Voronoi_volume_A3": 16.0, "from_the_nearest_W_site_A": 0.09, "Bader_charge_e": 0.51}, "emptiest_W_site_before_it_was_emptied": {"height_A": 0.05, "neighbours_A": {"W": [2.59, 2.63, 2.68, 2.69, 2.69, 2.69, 2.69, 2.98, 3.01, 3.08, 3.08]}, "next_atom_beyond_those_A": 4.28, "Voronoi_volume_A3": 15.6}, "nearest_atom_to_that_site_now_A": 2.26, "Ta_to_that_A": 5.17, "over_the_lowest_form_eV": {"r²SCAN": 1.43}}, {"form": "E", "Ta": {"height_A": 0.13, "neighbours_A": {"W": [2.61, 2.63, 2.72, 2.74, 2.77, 2.77, 2.94, 3.0, 3.12, 3.25]}, "next_atom_beyond_those_A": 3.93, "Voronoi_volume_A3": 18.2, "from_the_nearest_W_site_A": 0.31, "Bader_charge_e": 0.52}, "emptiest_W_site_before_it_was_emptied": {"height_A": 1.31, "neighbours_A": {"W": [2.68, 2.68, 2.69, 2.69, 2.69, 2.69, 2.76, 3.11, 3.17, 3.2, 3.2, 3.46, 3.46]}, "next_atom_beyond_those_A": 4.25, "Voronoi_volume_A3": 16.9}, "nearest_atom_to_that_site_now_A": 2.39, "Ta_to_that_A": 2.39, "over_the_lowest_form_eV": {"r²SCAN": 1.65}}, {"form": "F", "Ta": {"height_A": 0.03, "neighbours_A": {"W": [2.6, 2.64, 2.7, 2.7, 2.73, 2.73, 2.81, 2.94, 3.03, 3.03, 3.04]}, "next_atom_beyond_those_A": 4.24, "Voronoi_volume_A3": 15.9, "from_the_nearest_W_site_A": 0.07, "Bader_charge_e": 0.51}, "emptiest_W_site_before_it_was_emptied": {"height_A": 1.31, "neighbours_A": {"W": [2.68, 2.68, 2.69, 2.69, 2.69, 2.69, 2.76, 3.11, 3.17, 3.2, 3.2, 3.46, 3.46]}, "next_atom_beyond_those_A": 4.25, "Voronoi_volume_A3": 16.9}, "nearest_atom_to_that_site_now_A": 2.43, "Ta_to_that_A": 4.29, "over_the_lowest_form_eV": {"r²SCAN": 1.82}}, {"form": "G", "Ta": {"height_A": 2.06, "neighbours_A": {"W": [2.63, 2.67, 2.74, 2.79, 2.81, 3.02, 3.09, 3.13, 3.16, 3.25, 3.26, 3.43]}, "next_atom_beyond_those_A": 4.16, "Voronoi_volume_A3": 19.5, "from_the_nearest_W_site_A": 0.12, "Bader_charge_e": 0.75}, "emptiest_W_site_before_it_was_emptied": {"height_A": 3.46, "neighbours_A": {"W": [2.68, 2.72, 2.72, 2.73, 2.74, 2.75, 2.75, 2.77, 3.16, 3.16, 3.17, 3.19, 3.19]}, "next_atom_beyond_those_A": 3.97, "Voronoi_volume_A3": 16.1}, "nearest_atom_to_that_site_now_A": 2.61, "Ta_to_that_A": 2.61, "over_the_lowest_form_eV": {"r²SCAN": 2.38}}], "lowest_form_over_the_lowest_state_of_Ta_here_eV": {"r²SCAN": 2.06, "PBEsol": 1.99, "RPBE": 1.93}, "main_hops": [{"hop": 1, "between_forms": ["E", "C"], "atoms_that_move_A": [["Ta", 2.28]], "Ta_at_the_top": {"height_A": 0.62, "neighbours_A": {"W": [2.47, 2.57, 2.69, 2.75, 2.89, 3.11]}, "next_atom_beyond_those_A": 3.27, "Voronoi_volume_A3": 19.5, "Bader_charge_e": 0.52}, "top_over_its_two_ends_eV": {"r²SCAN": [0.93, 1.39]}, "top_over_the_lowest_form_eV": {"r²SCAN": 2.58}}, {"hop": 2, "between_forms": ["B", "G"], "atoms_that_move_A": [["Ta", 2.45], ["W", 1.48]], "Ta_at_the_top": {"height_A": 2.31, "neighbours_A": {"W": [2.69, 2.73, 2.76, 2.77, 2.81, 2.93, 2.97, 3.14, 3.2]}, "next_atom_beyond_those_A": 3.63, "Voronoi_volume_A3": 20.3, "Bader_charge_e": 0.74}, "top_over_its_two_ends_eV": {"r²SCAN": [2.02, 0.45]}, "top_over_the_lowest_form_eV": {"r²SCAN": 2.83}}, {"hop": 3, "between_forms": ["one that isn't listed", "D"], "atoms_that_move_A": [["W", 2.49], ["W", 1.46]], "W_at_the_top": {"height_A": 0.63, "neighbours_A": {"W": [2.45, 2.53, 2.64, 2.66, 2.9, 3.06]}, "next_atom_beyond_those_A": 3.26, "Voronoi_volume_A3": 18.8, "Bader_charge_e": -0.13}, "top_over_the_lowest_form_eV": {"r²SCAN": 3.2}}, {"hop": 4, "between_forms": ["F", "D"], "atoms_that_move_A": [["W", 2.47]], "W_at_the_top": {"height_A": 0.63, "neighbours_A": {"W": [2.44, 2.52, 2.64, 2.66, 2.9, 3.03]}, "next_atom_beyond_those_A": 3.27, "Voronoi_volume_A3": 18.8, "Bader_charge_e": -0.13}, "top_over_its_two_ends_eV": {"r²SCAN": [1.39, 1.78]}, "top_over_the_lowest_form_eV": {"r²SCAN": 3.2}}], "lowest_route_along_[1-10]": {"hops_in_a_repeat": 16, "repeat_A": {"[1-10]": 4.48, "[22-1]": 0.0}, "highest_hop": 2, "migration_barrier_eV": {"r²SCAN": 2.83, "PBEsol": 2.68, "RPBE": 2.52}}, "lowest_route_along_[22-1]": {"hops_in_a_repeat": 21, "repeat_A": {"[1-10]": 2.24, "[22-1]": 4.75}, "highest_hop": 4, "migration_barrier_eV": {"r²SCAN": 3.2, "PBEsol": 3.05, "RPBE": 3.0}}}, {"defect": "Ta as an interstitial, or on a site beside an interstitial W atom", "searched": {"PET-MAD": {"starts": 190, "forms": 102, "paths": 1022}, "r²SCAN": {"forms": 16, "paths": 20, "further_tops_looked_at": 58}}, "forms": [{"form": "A", "Ta": {"height_A": 0.1, "neighbours_A": {"W": [2.76, 3.08, 3.12, 3.12, 3.14, 3.14, 3.14, 3.17, 3.17, 3.22, 3.25, 3.25, 3.25, 3.35, 3.35, 3.39, 3.39]}, "next_atom_beyond_those_A": 3.76, "Voronoi_volume_A3": 20.5, "from_the_nearest_W_site_A": 0.26, "Bader_charge_e": 1.13}, "W_atom_farthest_off_a_site": {"height_A": 0.04, "neighbours_A": {"W": [2.47, 2.57, 2.59, 2.6, 2.7, 2.72, 2.76]}, "next_atom_beyond_those_A": 3.25, "Voronoi_volume_A3": 16.3, "from_the_nearest_W_site_A": 1.28}, "Ta_to_that_A": 3.25, "host_atoms_well_off_their_sites": 2, "over_the_lowest_form_eV": {"r²SCAN": 0.0}}, {"form": "B", "Ta": {"height_A": 0.08, "neighbours_A": {"W": [2.76, 3.09, 3.12, 3.13, 3.14, 3.14, 3.14, 3.15, 3.15, 3.23, 3.24, 3.24, 3.26, 3.35, 3.36, 3.39, 3.39]}, "next_atom_beyond_those_A": 3.79, "Voronoi_volume_A3": 20.4, "from_the_nearest_W_site_A": 0.28, "Bader_charge_e": 1.13}, "W_atom_farthest_off_a_site": {"height_A": 0.04, "neighbours_A": {"W": [2.47, 2.57, 2.59, 2.59, 2.7, 2.72, 2.76]}, "next_atom_beyond_those_A": 3.26, "Voronoi_volume_A3": 16.3, "from_the_nearest_W_site_A": 1.28}, "Ta_to_that_A": 3.26, "host_atoms_well_off_their_sites": 2, "over_the_lowest_form_eV": {"r²SCAN": 0.04}}, {"form": "C", "Ta": {"height_A": 0.56, "neighbours_A": {"W": [2.44, 2.56, 2.59, 2.76, 2.77, 2.88, 3.0, 3.01, 3.04, 3.08, 3.08]}, "next_atom_beyond_those_A": 3.68, "Voronoi_volume_A3": 16.2, "from_the_nearest_W_site_A": 1.42, "Bader_charge_e": 0.53}, "host_atoms_well_off_their_sites": 1, "over_the_lowest_form_eV": {"r²SCAN": 1.6}}, {"form": "D", "Ta": {"height_A": 1.41, "neighbours_A": {"W": [2.52, 2.6, 2.62, 2.71, 2.71, 2.71, 2.71, 3.02, 3.1, 3.1, 3.28]}, "next_atom_beyond_those_A": 3.69, "Voronoi_volume_A3": 15.9, "from_the_nearest_W_site_A": 1.06, "Bader_charge_e": 0.5}, "W_atom_farthest_off_a_site": {"height_A": 0.55, "neighbours_A": {"W": [2.42, 2.48, 2.69, 2.69, 2.77, 2.91, 3.01, 3.01], "Ta": [2.6]}, "next_atom_beyond_those_A": 3.24, "Voronoi_volume_A3": 15.7, "from_the_nearest_W_site_A": 1.65}, "Ta_to_that_A": 2.6, "host_atoms_well_off_their_sites": 2, "over_the_lowest_form_eV": {"r²SCAN": 1.8}}, {"form": "E", "Ta": {"height_A": 1.14, "neighbours_A": {"W": [2.33, 2.51, 2.64, 2.65, 2.74, 2.74, 2.86]}, "next_atom_beyond_those_A": 3.09, "Voronoi_volume_A3": 16.0, "from_the_nearest_W_site_A": 0.79, "Bader_charge_e": 0.52}, "W_atom_farthest_off_a_site": {"height_A": 1.18, "neighbours_A": {"Ta": [2.33], "W": [2.5, 2.57, 2.57, 2.63, 2.65]}, "next_atom_beyond_those_A": 3.0, "Voronoi_volume_A3": 15.3, "from_the_nearest_W_site_A": 1.55}, "Ta_to_that_A": 2.33, "host_atoms_well_off_their_sites": 1, "over_the_lowest_form_eV": {"r²SCAN": 2.29}}], "lowest_form_over_the_lowest_state_of_Ta_here_eV": {"r²SCAN": 1.7, "PBEsol": 1.63, "RPBE": 1.51}, "main_hops": [{"hop": 1, "between_forms": ["B", "one that isn't listed"], "atoms_that_move_A": [["W", 3.47], ["W", 1.28], ["Ta", 1.16]], "Ta_at_the_top": {"height_A": 1.05, "neighbours_A": {"W": [2.33, 2.58, 2.62, 2.62, 2.68, 2.73, 2.98]}, "next_atom_beyond_those_A": 3.09, "Voronoi_volume_A3": 15.9, "Bader_charge_e": 0.55}, "top": "Its higher end, as no barrier was found between the two.", "top_over_the_lowest_form_eV": {"r²SCAN": 2.21}}, {"hop": 2, "between_forms": ["A", "C"], "atoms_that_move_A": [["W", 3.1], ["Ta", 2.47], ["W", 1.49], ["W", 1.19]], "Ta_at_the_top": {"height_A": 0.07, "neighbours_A": {"W": [2.46, 2.49, 2.5, 2.66, 2.72, 2.75, 2.85, 2.86]}, "next_atom_beyond_those_A": 3.27, "Voronoi_volume_A3": 15.9, "Bader_charge_e": 0.33}, "top_over_its_two_ends_eV": {"r²SCAN": [2.22, 0.62]}, "top_over_the_lowest_form_eV": {"r²SCAN": 2.22}}, {"hop": 3, "between_forms": ["D", "E"], "atoms_that_move_A": [["W", 1.66], ["Ta", 1.64]], "Ta_at_the_top": {"height_A": 1.3, "neighbours_A": {"W": [2.42, 2.55, 2.62, 2.62, 2.73, 2.74, 2.9, 2.9]}, "next_atom_beyond_those_A": 3.25, "Voronoi_volume_A3": 16.2, "Bader_charge_e": 0.51}, "top_over_its_two_ends_eV": {"r²SCAN": [1.12, 0.63]}, "top_over_the_lowest_form_eV": {"r²SCAN": 2.92}}], "lowest_route_along_[1-10]": {"hops_in_a_repeat": 6, "repeat_A": {"[1-10]": 4.48, "[22-1]": 0.0}, "highest_hop": 2, "migration_barrier_eV": {"r²SCAN": 2.22, "PBEsol": 2.15, "RPBE": 2.25}}, "lowest_route_along_[22-1]": {"hops_in_a_repeat": 6, "repeat_A": {"[1-10]": 2.24, "[22-1]": 4.75}, "highest_hop": 3, "migration_barrier_eV": {"r²SCAN": 2.92, "PBEsol": 2.81, "RPBE": 2.89}}}], "result": {"in the perfect crystal": {"carried_in_r²SCAN_by": "Ta in place of W, with one W vacancy", "activation_energy_eV": {"r²SCAN": 5.48, "PBEsol": 5.17, "RPBE": 4.88}}, "along [1-10]": {"carried_in_r²SCAN_by": "Ta as an interstitial, or on a site beside an interstitial W atom", "activation_energy_eV": {"r²SCAN": 3.92, "PBEsol": 3.78, "RPBE": 3.76}}, "along [22-1]": {"carried_in_r²SCAN_by": "Ta as an interstitial, or on a site beside an interstitial W atom", "activation_energy_eV": {"r²SCAN": 4.62, "PBEsol": 4.44, "RPBE": 4.4}}, "segregation_energy_eV_negative_if_bound": {"r²SCAN": -0.67, "PBEsol": -0.62, "RPBE": -0.62}, "easiest_top_over_the_lowest_state_in_the_perfect_crystal_eV": {"r²SCAN": 3.25, "PBEsol": 3.15, "RPBE": 3.14}, "easiest_direction_less_the_perfect_crystal_eV": {"r²SCAN": -1.56, "PBEsol": -1.4, "RPBE": -1.12}, "agreement": "The methods agree on the sign. In r²SCAN, PBEsol and RPBE the activation energy is lower along the boundary. They span 0.44 eV, or 28% of the largest.", "with_the_segregation_energy_counted": {"about": "That difference plus the segregation energy is the change in the activation energy of the flux of Ta, while it's dilute and in equilibrium with the perfect crystal. A strongly bound one soon fills its sites, and then gains less.", "easiest_direction_less_the_perfect_crystal_eV": {"r²SCAN": -2.23, "PBEsol": -2.02, "RPBE": -1.74}, "agreement": "The methods agree on the sign. In r²SCAN, PBEsol and RPBE that flux has a lower activation energy along the boundary. They span 0.49 eV, or 22% of the largest."}, "log10_rates": {"about": "The common logarithm of (kT/h) exp(−E/kT), per second, with that activation energy as E. The prefactor is assumed, and entropies and correlation are left out, so it may be off by a few powers of ten.", "at_100_C": {"easiest direction": {"r²SCAN": -40.1, "PBEsol": -38.2, "RPBE": -37.9, "spread": 2.2}, "perfect crystal": {"r²SCAN": -61.1, "PBEsol": -56.9, "RPBE": -53.0, "spread": 8.1}}, "at_400_C": {"easiest direction": {"r²SCAN": -16.2, "PBEsol": -15.2, "RPBE": -15.0, "spread": 1.2}, "perfect crystal": {"r²SCAN": -27.9, "PBEsol": -25.6, "RPBE": -23.4, "spread": 4.5}}}}, "structures": {"of": "Ta as an interstitial, or on a site beside an interstitial W atom, at the boundary, relaxed in r²SCAN", "cell_A": [[8.9633, 0.0, 0.0], [0.0, 9.507, 0.0], [0.0, 0.0, 26.0919]], "boundary_at_z_A": 13.05, "symbols": "W W W W W W W W W W W W W W W W W W W W W W W W W W W W W W W W W W W W W W W W W W W W W W W W W W W W W W W W W W W W W W W W W W W W W W W W W W W W W W W W W W W W W W W W W W W W W W W W W W W W W W W W W W W W W W W W W W W W W W W W W W W W W W W W W W W W W W W W Ta", "lowest_form_A": [[-1.12, 2.42, 0.05], [1.12, 4.51, 0.35], [1.12, 1.89, 1.45], [1.12, 1.8, 24.79], [3.36, 2.42, 0.05], [5.6, 4.51, 0.35], [5.6, 1.89, 1.45], [5.6, 1.8, 24.79], [1.12, 7.17, 0.05], [3.36, 9.26, 0.35], [3.36, 6.64, 1.45], [3.36, 6.55, 24.79], [5.6, 7.17, 0.05], [7.84, 9.26, 0.35], [7.84, 6.64, 1.45], [7.84, 6.55, 24.79], [-1.12, 4.04, 2.1], [3.36, 1.34, 2.85], [1.12, 3.48, 3.58], [1.12, 0.81, 4.34], [-1.12, 2.93, 5.06], [3.36, 0.29, 5.81], [1.12, 2.41, 6.54], [-1.13, 4.51, 7.31], [3.36, 1.88, 8.02], [1.12, 4.01, 8.76], [1.12, 1.36, 9.49], [-1.12, 3.49, 10.31], [3.25, 0.82, 10.88], [1.12, 2.98, 11.69], [3.3, 2.47, 13.12], [-2.13, 0.1, 13.08], [1.12, 2.95, 14.54], [3.26, 0.79, 15.33], [-1.12, 3.43, 15.96], [1.12, 1.32, 16.74], [1.12, 3.96, 17.47], [3.36, 1.84, 18.22], [-1.12, 4.47, 18.93], [1.12, 2.35, 19.7], [3.36, 0.24, 20.43], [-1.12, 2.87, 21.17], [1.12, 0.74, 21.89], [1.12, 3.41, 22.67], [3.36, 1.27, 23.42], [-1.12, 3.98, 24.09], [3.36, 4.04, 2.1], [7.84, 1.34, 2.85], [5.6, 3.47, 3.58], [5.6, 0.81, 4.34], [3.36, 2.93, 5.06], [7.84, 0.29, 5.81], [5.6, 2.4, 6.56], [3.37, 4.51, 7.3], [7.84, 1.89, 8.02], [5.6, 4.0, 8.79], [5.6, 1.34, 9.56], [3.36, 3.49, 10.3], [7.95, 0.82, 10.88], [5.6, 2.91, 11.73], [7.91, 2.47, 13.12], [4.37, 0.11, 13.08], [5.6, 2.83, 14.51], [7.94, 0.79, 15.33], [3.37, 3.43, 15.96], [5.6, 1.29, 16.7], [5.6, 3.95, 17.45], [7.84, 1.84, 18.22], [3.37, 4.46, 18.93], [5.6, 2.35, 19.68], [7.84, 0.24, 20.43], [3.36, 2.87, 21.17], [5.6, 0.74, 21.89], [5.6, 3.41, 22.66], [7.84, 1.26, 23.42], [3.36, 3.98, 24.09], [1.12, 8.79, 2.1], [5.6, 6.1, 2.85], [3.36, 8.23, 3.59], [3.36, 5.56, 4.34], [1.12, 7.69, 5.06], [5.6, 5.05, 5.82], [3.36, 7.16, 6.56], [1.12, 9.26, 7.29], [5.6, 6.64, 8.05], [3.36, 8.73, 8.77], [3.37, 6.07, 9.51], [1.12, 8.2, 10.27], [5.6, 5.51, 11.02], [3.31, 7.58, 11.68], [5.6, 7.14, 13.1], [3.39, 5.06, 13.48], [3.3, 7.6, 14.56], [5.6, 5.48, 15.19], [1.12, 8.17, 15.97], [3.37, 6.04, 16.71], [3.36, 8.69, 17.48], [5.6, 6.58, 18.17], [1.12, 9.21, 18.94], [3.36, 7.1, 19.68], [5.6, 4.99, 20.42], [1.12, 7.62, 21.16], [3.36, 5.5, 21.89], [3.36, 8.16, 22.66], [5.6, 6.02, 23.41], [1.12, 8.73, 24.09], [5.6, 8.79, 2.11], [10.08, 6.1, 2.84], [7.84, 8.23, 3.59], [7.84, 5.56, 4.34], [5.6, 7.69, 5.07], [10.08, 5.05, 5.81], [7.84, 7.16, 6.56], [5.6, 9.27, 7.31], [10.08, 6.63, 8.03], [7.84, 8.73, 8.77], [7.83, 6.07, 9.51], [5.6, 8.23, 10.35], [10.08, 5.5, 10.95], [7.9, 7.57, 11.68], [10.08, 6.95, 13.09], [7.81, 5.06, 13.48], [7.9, 7.6, 14.56], [10.09, 5.48, 15.26], [5.6, 8.2, 15.89], [7.84, 6.04, 16.71], [7.84, 8.69, 17.48], [10.09, 6.58, 18.2], [5.6, 9.22, 18.92], [7.84, 7.1, 19.68], [10.08, 4.99, 20.43], [5.6, 7.62, 21.16], [7.84, 5.5, 21.89], [7.84, 8.16, 22.66], [10.08, 6.02, 23.41], [5.6, 8.73, 24.09], [1.12, 0.21, 13.15]], "top_of_the_easiest_route_A": [[-1.12, 2.42, 0.05], [1.12, 4.51, 0.35], [1.12, 1.89, 1.45], [1.12, 1.8, 24.79], [3.36, 2.42, 0.05], [5.6, 4.51, 0.35], [5.6, 1.89, 1.45], [5.6, 1.8, 24.79], [1.12, 7.17, 0.05], [3.36, 9.26, 0.35], [3.36, 6.64, 1.45], [3.36, 6.55, 24.79], [5.6, 7.17, 0.05], [7.84, 9.26, 0.35], [7.84, 6.64, 1.45], [7.84, 6.55, 24.79], [-1.12, 4.04, 2.1], [3.36, 1.34, 2.85], [1.11, 3.47, 3.58], [1.11, 0.81, 4.34], [-1.13, 2.94, 5.06], [3.35, 0.29, 5.82], [1.11, 2.4, 6.56], [-1.13, 4.52, 7.3], [3.34, 1.89, 8.01], [1.1, 4.0, 8.77], [1.09, 1.35, 9.54], [-1.14, 3.48, 10.31], [3.39, 0.88, 10.8], [1.1, 2.96, 11.72], [3.36, 2.4, 13.12], [0.32, 0.24, 13.1], [1.13, 2.89, 14.53], [3.43, 0.81, 15.35], [-1.1, 3.44, 15.96], [1.13, 1.3, 16.72], [1.13, 3.95, 17.47], [3.37, 1.84, 18.22], [-1.1, 4.47, 18.93], [1.13, 2.35, 19.69], [3.37, 0.24, 20.43], [-1.11, 2.87, 21.17], [1.13, 0.74, 21.89], [1.13, 3.41, 22.66], [3.36, 1.27, 23.42], [-1.12, 3.98, 24.09], [3.36, 4.04, 2.1], [7.84, 1.34, 2.85], [5.6, 3.48, 3.58], [5.59, 0.81, 4.34], [3.35, 2.93, 5.05], [7.83, 0.3, 5.82], [5.59, 2.41, 6.55], [3.34, 4.5, 7.27], [7.83, 1.89, 8.03], [5.59, 4.01, 8.77], [5.6, 1.37, 9.5], [3.35, 3.52, 10.31], [7.77, 0.82, 10.96], [5.58, 2.96, 11.71], [7.85, 2.47, 13.12], [5.75, 0.29, 13.58], [5.61, 2.93, 14.52], [7.83, 0.78, 15.28], [3.38, 3.44, 15.98], [5.63, 1.32, 16.73], [5.62, 3.95, 17.46], [7.86, 1.84, 18.21], [3.37, 4.46, 18.95], [5.62, 2.35, 19.7], [7.86, 0.24, 20.43], [3.37, 2.87, 21.17], [5.61, 0.74, 21.9], [5.61, 3.41, 22.66], [7.85, 1.27, 23.42], [3.36, 3.98, 24.09], [1.12, 8.8, 2.1], [5.6, 6.1, 2.84], [3.35, 8.23, 3.58], [3.35, 5.56, 4.34], [1.11, 7.69, 5.06], [5.6, 5.05, 5.8], [3.35, 7.16, 6.53], [1.1, 9.27, 7.3], [5.6, 6.63, 8.03], [3.35, 8.71, 8.77], [3.34, 6.03, 9.39], [1.11, 8.22, 10.33], [5.64, 5.51, 11.01], [3.36, 7.19, 11.57], [5.57, 7.18, 13.1], [3.36, 4.95, 13.53], [3.41, 7.48, 14.67], [5.64, 5.5, 15.2], [1.14, 8.2, 15.93], [3.38, 6.01, 16.75], [3.38, 8.69, 17.48], [5.62, 6.57, 18.2], [1.14, 9.22, 18.94], [3.37, 7.1, 19.69], [5.62, 4.99, 20.43], [1.13, 7.62, 21.16], [3.37, 5.5, 21.9], [3.37, 8.16, 22.66], [5.61, 6.02, 23.42], [1.12, 8.73, 24.09], [5.6, 8.79, 2.1], [10.08, 6.1, 2.84], [7.84, 8.23, 3.58], [7.83, 5.57, 4.34], [5.59, 7.69, 5.06], [10.07, 5.05, 5.8], [7.83, 7.17, 6.56], [5.59, 9.27, 7.3], [10.05, 6.64, 8.03], [7.82, 8.75, 8.79], [7.82, 6.09, 9.53], [5.58, 8.22, 10.3], [10.02, 5.52, 10.99], [7.8, 7.68, 11.72], [10.06, 7.1, 13.11], [7.84, 5.1, 13.45], [7.84, 7.64, 14.54], [10.09, 5.48, 15.22], [5.64, 8.18, 15.99], [7.86, 6.04, 16.7], [7.86, 8.7, 17.47], [10.09, 6.58, 18.18], [5.62, 9.22, 18.94], [7.86, 7.11, 19.69], [10.09, 4.99, 20.43], [5.61, 7.62, 21.16], [7.85, 5.5, 21.9], [7.85, 8.16, 22.66], [10.09, 6.02, 23.41], [5.61, 8.73, 24.09], [3.01, -0.3, 12.97]]}, "notes_on_the_results": {"doubts": ["For Ta as an interstitial, or on a site beside an interstitial W atom, at the boundary: its highest hop along [1-10] moves 4 atoms at once, by 8.2 Å in all, in a cell only 9.0 Å wide, so its barrier may depend on that width."]}, "run_times": ["search for forms and paths on the learned potential PET-MAD, 30 runs (127 to 137 atoms): 1 to 4,774 s each on 8 vCPUs (AMD EPYC 9755).", "search for forms and paths on the learned potential PET-MAD, 2 runs (135 to 137 atoms): 4,227 to 9,634 s each on 16 vCPUs (AMD EPYC 9755).", "force constants on the learned potential PET-MAD, from which DFT's optimiser starts, 25 runs (135 to 137 atoms): 40 to 272 s each on 8 vCPUs (AMD EPYC 9755).", "r²SCAN relaxations of forms, paths and saddles in the DFT code, 32 runs (135 to 137 atoms): 10 to 329 s each on one H100.", "r²SCAN single point, with a search for lower electronic states, in the DFT code, 28 runs (127 to 137 atoms): 27 to 41 s each on one H100.", "PBEsol stresses of the perfect crystal, for its lattice, in the DFT code (1 atoms): 4 s on 16 vCPUs (AMD EPYC).", "PBEsol single point, with a search for lower electronic states, in the DFT code, 14 runs (127 to 137 atoms): 13 to 29 s each on one H100.", "RPBE stresses of the perfect crystal, for its lattice, in the DFT code (1 atoms): 5 s on 16 vCPUs (AMD EPYC).", "RPBE single point, with a search for lower electronic states, in the DFT code, 14 runs (127 to 137 atoms): 14 to 32 s each on one H100.", "r²SCAN single point, with a search for lower electronic states, in the DFT code (136 atoms): 35 s on one H200.", "PBEsol single point, with a search for lower electronic states, in the DFT code, 2 runs (128 to 136 atoms): 88 to 303 s each on 16 vCPUs (AMD EPYC).", "RPBE single point, with a search for lower electronic states, in the DFT code, 2 runs (128 to 136 atoms): 81 to 293 s each on 16 vCPUs (AMD EPYC).", "r²SCAN relaxations of forms, paths and saddles in the DFT code, 7 runs (127 to 128 atoms): 242 to 853 s each on 8 vCPUs (AMD EPYC 9755).", "r²SCAN single point, with a search for lower electronic states, in the DFT code (128 atoms): 241 s on 16 vCPUs (AMD EPYC)."]}